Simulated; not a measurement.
{"formula": "ZrAuGa", "space_group": "P-6m2", "property": "surface energy and work function", "of": {"face": "(1 0 -1 0)", "terminations": ["Ga, with Zr at 1.25 Å beneath it as cut", "Au, with Zr at 1.25 Å beneath it as cut"]}, "method": {"name": "r²SCAN on a slab", "program": "dft", "known_error": "In our r²SCAN tests, work functions were 0.2 eV too low on average and up to 0.7 (37 faces of 16 crystals), and five elements' mean surface energies within 21% of measurement; compounds' are untested."}, "notes": ["The surface stress is rough: in our test on one face of a metal, it went from 0.8 to 1.9 N/m with the mesh and the thickness.", "The slab's two sides differ, so its energy and stress are their means, and any pair of numbers is in the order of the terminations.", "The slab is bare and stoichiometric. A learned potential (PET-OMat) chose its cut and starting positions, from which r²SCAN relaxed it, with its middle held. A reconstruction may have been missed, and no other thickness was tried.", "The values leave out spin–orbit coupling."], "caution": "The crystal's structure or ground state is in some doubt; see the notes after the results.", "structure": {"cell": {"a": 4.344, "c": 6.795}, "sites": [["Zr", "1a", 0, 0, 0], ["Zr", "1b", 0, 0, 0.5], ["Au", "2h", "1/3", "2/3", 0.2119], ["Ga", "2i", "2/3", "1/3", 0.2888]], "relaxed_in": "r²SCAN", "starting_structure": "a calculated one from the Materials Project", "slab": {"atoms": 24, "thickness_A": 15.0, "surface_cell": {"a": 4.34, "b": 6.8, "gamma": 90.0}}}, "values": {"mean_surface_energy_J_per_m2": 1.95, "work_function_eV": [4.84, 5.04], "mean_tensile_surface_stress_averaged_over_directions_N_per_m": 3.3, "outer_atoms_move_out_from_slab_middle_A": [{"Ga": 0.01}, {"Au": -0.03}]}, "ground_state": {"method": "r²SCAN", "program": "dft", "energy_above_hull_meV_per_atom": 0, "magnetic_order": "none"}, "notes_on_the_results": {"notes": ["The cut breaks 13.6 Au–Ga (2.56 Å), 13.6 Zr–Au (2.89 to 3.18 Å) and 13.6 Zr–Ga (2.89 to 3.18 Å) bonds per nm², for the two new faces together.", "Another cut of this face gives 1.89 J/m², as the mean of its two sides.", "The remaining notes are on the crystal's structure and ground state.", "Learned potentials relaxed some other structures of this formula and put them higher, and DFT didn't calculate them, so one may still be lower."]}, "run_times": {"this_property": ["The learned potential PET-OMat, first guess at the structure, which DFT may not use (6 atoms): 15 s on 4 vCPUs (AMD EPYC).", "The learned potential PET-OMat, screening and relaxations of candidate slabs, 4 runs (at most 112 atoms): from 26 s (1 face) to 3.8 min (12 faces) on 16 vCPUs, summing to 6.2 min.", "r²SCAN relaxation in a fixed cell (12 atoms, 81 k-points, cell with vacuum, 5 steps): 25 s on 4 vCPUs (AMD EPYC 9R45).", "r²SCAN relaxation in a fixed cell, 5 runs (cell with vacuum): from 50 s (24 atoms, 54 k-points, 5 steps) to 6.1 min (60 atoms, 25 k-points, 7 steps) on 16 vCPUs (AMD EPYC), summing to 13 min.", "r²SCAN single point, 4 runs: from 17 s (6 atoms, 1,690 k-points) to 2.5 min (6 atoms, 1,820 k-points) on 4 vCPUs, summing to 5.1 min.", "r²SCAN single point, 8 runs: from 41 s (12 atoms, 1,040 k-points) to 4.5 min (60 atoms, 49 k-points, cell with vacuum) on 16 vCPUs (AMD EPYC), summing to 13 min.", "Together these used 9.0 vCPU-hours.", "These runs were for 6 cuts of its faces together."]}}